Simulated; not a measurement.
{"formula": "Cu3SnO4", "space_group": "Cm", "property": "magnetic moments under pressure", "method": {"name": "r²SCAN, from cells of slightly less and more volume with the shape and atoms relaxed, at 0 K", "program": "dft", "known_error": "In our tests of r²SCAN on three strongly magnetic metals, the net moment's fall with pressure was within 12% of the measured one in two of them, but three times too small in YFe₂, and in 29 crystals whose d ln m/d ln V was 1 or more, another meta-GGA found no magnetic order in half, and typically differed by a factor of two in the rest."}, "notes": ["The values leave out spin–orbit coupling.", "The remaining notes are on the crystal's structure and ground state.", "r²SCAN binds monovalent Cu in oxides too weakly against divalent Cu and the metal, by about 0.1 eV for each Cu atom in our test against measurement. So it makes Cu₂O unstable against CuO and Cu, though the real one is stable.", "Without a U, r²SCAN can turn an insulating oxide or halide with moments into a metal.", "r²SCAN can give a metal moments that are too large, or that the real one lacks, and can choose the wrong order."], "caution": "The crystal's structure or ground state is in some doubt; see the notes after the results.", "structure": {"cell": {"a": 6.558, "b": 6.543, "c": 5.63, "beta": 123.13}, "sites": [["Cu", "2a", 0, 0, 0], ["Cu", "4b", 0.0386, 0.2155, 0.6288], ["Sn", "2a", 0.5965, 0, 0.1827], ["O", "2a", 0.5002, 0, 0.4565], ["O", "2a", 0.9584, 0, 0.3448], ["O", "4b", 0.4524, 0.2247, 0.9046]], "relaxed_in": "r²SCAN", "starting_structure": "a guess, made by putting other elements into a known structure and scaling its cell"}, "values": {"log_moment_slope_with_log_volume": -0.09, "hydrostatic_bulk_modulus_GPa": 56.5}, "ground_state": {"method": "r²SCAN", "program": "dft", "energy_above_hull_meV_per_atom": 270, "magnetic_order": "ferromagnetic", "kind_of_order_is_decided_in_this_method": false}, "notes_on_the_results": {"notes": ["With 2% less and more volume (steps of 0.02 in ln V), and the shape and atoms relaxed, in the same magnetic order, the pressure changes by +1.13 and −1.13 GPa, which is a bulk modulus of 56.5 GPa. Each 1% of volume changes a by 0.34%, b by 0.05% and c by 0.14%, and the angles too.", "The integral of the spin density's size, which is 0.15 μB per atom, changes by +0.18% when squeezed and by −0.16% when stretched, so d ln m/d ln V is −0.09. The net moment doesn't change.", "The remaining notes are on the crystal's structure and ground state.", "The crystal's relaxation began in space group I-42m with 8 atoms in the primitive cell, and didn't keep that symmetry.", "The magnetic order is undecided, since the lowest states are too close to rank with confidence."]}, "run_times": {"this_property": ["r²SCAN relaxation in a fixed cell, 9 runs (16 atoms, 448 k-points, spin-polarised): from 1.9 min (4 steps) to 3.8 min (5 steps) on 16 vCPUs (AMD EPYC), summing to 27 min."]}}